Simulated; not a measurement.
{"formula": "Li2SrNiH8", "space_group": "P-3m1", "property": "effective masses", "method": {"name": "r²SCAN without spin–orbit coupling or phonons, as the bare bands' conductivity masses, averaged over each edge's carriers at 300 K", "program": "The DFT code and BoltzTraP2 26.3.1", "known_error": "We have no test on the edges of a gap that may lie between d levels, whose masses depend strongly on the functional."}, "notes": ["A carrier's mass is the harmonic mean over directions.", "The distance to the next band is the least at one k-point, among the states within 0.1 eV of the edge."], "caution": "Some of these results are doubtful; see the notes after them.", "structure": {"cell": {"a": 4.39, "c": 6.684}, "sites": [["Li", "2d", "1/3", "2/3", 0.3743], ["Sr", "1a", 0, 0, 0], ["Ni", "1b", 0, 0, 0.5], ["H", "2d", "1/3", "2/3", 0.0982], ["H", "6i", 0.1579, 0.8421, 0.6299]], "relaxed_in": "r²SCAN", "starting_structure": "a calculated one from the Alexandria database"}, "values": {"electron_mass_mₑ": 0.49, "electron_masses_by_direction_mₑ": {"in the ab plane": 0.47, "along c": 0.52}, "electron_density_of_states_mass_mₑ": 1.0, "effective_density_of_conduction_states_at_300_K_per_cm3": 2.5e+19, "conduction_bottom_at": "M", "distance_to_the_next_conduction_band_eV": 2.17, "hole_mass_mₑ": 0.6, "hole_masses_by_direction_mₑ": {"in the ab plane": 0.5, "along c": 0.99}, "hole_density_of_states_mass_mₑ": 0.6, "effective_density_of_valence_states_at_300_K_per_cm3": 1.2e+19, "valence_top_at": "Γ", "distance_to_the_next_valence_band_eV": 2.07}, "ground_state": {"method": "r²SCAN", "program": "dft", "energy_above_hull_meV_per_atom": 14, "magnetic_order": "none"}, "notes_on_the_results": {"notes": ["The gap of these bands, 0.71 eV, is well under HSE06's with spin–orbit coupling, 1.35, but HSE06 can overstate the gaps of such compounds, so either may be the nearer.", "The remaining notes are on the crystal's structure and ground state.", "At its size, the gap in r²SCAN is typically 20 to 40% too narrow, by our tests, and can be under half the real one."]}, "run_times": {"this_property": ["r²SCAN single point with band energies, 2 runs (12 atoms, 240 k-points): 8 s (bands at 54 k-points) and 8 s (bands at 77 k-points) on 4 vCPUs (Intel Xeon).", "r²SCAN single point with band energies, 4 runs (12 atoms, 240 k-points): from 5 s (bands at 235 k-points) to 7 s (bands at 173 k-points) on 16 vCPUs, summing to 23 s.", "BoltzTraP2, band interpolation and Boltzmann transport (12 atoms, 2 bands, 499 irreducible k-points): 18 s on 4 vCPUs (AMD EPYC).", "Together these used 8.4 vCPU-minutes."]}}